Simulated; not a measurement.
{"material": "amorphous Ge₄₁Te₅₉", "family": "infrared chalcogenide glasses", "design": {"base": "Ge", "second": "Te", "second_percent": 59, "third": null, "third_percent": 0, "fourth": null, "fourth_percent": 0}, "nominal_atomic_percent": {"Ge": 41.0, "Te": 59.0}, "method": "One cell of this glass, which learned potentials quenched from the melt and DFT then relaxed. One cell's values scatter about the glass's. The melts were cooled under a load, which was chosen to bring six trial glasses near their measured densities. So fast a quench leaves more disorder than a real glass has, and the composition may really crystallise or unmix. VASP then calculated the cells in r²SCAN+rVV10 at one k-point, without spin. A cell counts as relaxed if no force is over 0.15 eV/Å. A learned potential proposes how the ions follow a strain or a field, and directions in which it slides are pinned. That can leave one cell's modulus a fifth too high. The moduli are Voigt's averages, an upper bound. Neighbours are counted within 0.4 Å of the sum of their covalent radii but not across four-membered rings, and their means are over the atoms. The mean bond length averages each kind of bond's median. The formation energy is from the elements' crystals and molecules, whose runs had their own cutoff and k-meshes, with no correction. The electrons' responses are plain r²SCAN's. The spectrum is of independent electrons on a finer mesh, with the empty bands raised by HSE06's shift. Tauc's line is fitted where α is 100,000 to 400,000 per cm. The index is at 1550 nm, from that spectrum alone. The index leaves out the defects' absorption, below the Tauc gap or under 0.25 eV in r²SCAN. A nearly gapless cell's index can be a fifth from the others'.", "check_against_measurements": {"summary": "Against measurements on chalcogenide films and glasses, this method's mean error, and its root-mean-square error in a change, were: density 3% low and 4% (32 cases, and 1 with no value); Young's modulus 14% low and 20% (32 cases); index 7% high and 11% (18 cases); dielectric constant κ 4% high and 24% (8 cases, and 2 with no value); Tauc gap 22% low and 29% (27 cases). Over amorphous materials of all sorts, they were 1% high and 2% for 50 bond lengths, and 1% high and 13% for 53 coordination numbers. Between like materials the Tauc gap did no better than predicting no change. There were too few cases to judge dielectric constant κ. No formation energy or thermal conductivity was compared.", "properties": {"density": {"bar": "met", "least_change_taken_as_resolved": "10%"}, "Young's modulus": {"bar": "missed, with an error in a change of 20%, against a bar of 13% and 44% for predicting no change", "least_change_taken_as_resolved": "22%"}, "refractive index": {"bar": "missed, with an error in a change of 11%, against a bar of 3.5% and 22% for predicting no change", "least_change_taken_as_resolved": "13%"}, "mean bond length": {"bar": "missed, with an error in a change of 2.7% among films, against a bar of 2% and 22% for predicting no change", "least_change_taken_as_resolved": "4%"}, "mean coordination number": {"bar": "missed, with an error in a change of 13% (15% among films), against a bar of 10% and 69% for predicting no change", "least_change_taken_as_resolved": "17%"}}, "failed": {"Tauc gap, between like materials": "an error in a change of 29%, against a bar of 9% and 24% for predicting no change"}}, "atoms_in_the_cell": {"Ge": 41, "Te": 59}, "density_g_per_cm3": 5.333, "youngs_modulus_gpa": 24.022, "mean_coordination": 2.78, "mean_bond_length_angstrom": 2.655, "formation_energy_ev_per_atom": 0.051, "refractive_index": 4.411, "tauc_gap_ev": 0.381, "bulk_modulus_gpa": 20.683, "shear_modulus_gpa": 9.194, "hse06_gap_between_levels_at_gamma_ev": 0.561, "failures": ["It gave no response to a field. Its ε∞ was very uneven or far too large, as a level in the gap can make it, and is left out."], "structure_from_the_learned_potential": {"cubic_cell_side_angstrom": 14.841, "positions_angstrom": {"Ge": [[4.074, 7.124, 6.794], [4.224, 2.434, 9.731], [8.923, 4.178, 12.376], [7.594, 9.003, 6.906], [12.362, 2.81, 5.9], [12.381, 8.14, 10.939], [14.12, 1.077, 6.257], [12.238, 6.215, 12.587], [4.329, 0.313, 1.686], [2.064, 11.642, 2.363], [4.436, 9.245, 0.702], [13.501, 13.421, 11.58], [4.036, 2.601, 0.836], [8.195, 8.726, 13.869], [8.072, 0.564, 9.665], [0.849, 6.486, 9.568], [6.822, 5.859, 0.569], [0.014, 0.873, 8.64], [6.191, 0.878, 12.55], [5.837, 12.611, 8.033], [2.64, 14.44, 4.94], [7.899, 1.452, 0.846], [0.806, 10.784, 10.596], [2.348, 5.706, 1.414], [14.112, 6.0, 3.698], [9.551, 0.269, 6.342], [3.8, 9.185, 8.078], [7.261, 5.601, 5.272], [2.293, 3.67, 6.778], [10.394, 7.757, 1.639], [11.638, 7.018, 6.879], [5.266, 5.445, 8.122], [10.55, 14.785, 9.817], [14.71, 8.226, 0.725], [1.165, 8.095, 13.344], [11.903, 9.398, 2.98], [9.743, 4.404, 3.24], [10.823, 13.999, 13.807], [1.414, 13.691, 8.974], [10.968, 13.221, 2.852], [4.947, 10.479, 4.839]], "Te": [[2.804, 10.835, 6.303], [6.221, 14.145, 0.193], [5.082, 0.462, 4.161], [7.164, 11.524, 5.676], [10.788, 11.223, 4.475], [3.495, 14.579, 7.682], [9.93, 8.925, 10.39], [9.658, 6.659, 4.589], [4.21, 5.165, 10.454], [0.37, 4.104, 0.999], [14.79, 11.61, 8.269], [4.015, 4.3, 2.812], [1.469, 7.718, 2.808], [1.427, 3.025, 9.209], [7.6, 10.906, 12.68], [12.06, 3.2, 3.319], [10.743, 12.688, 11.51], [3.483, 6.684, 14.155], [2.466, 8.688, 10.362], [6.171, 3.138, 14.322], [7.199, 2.897, 10.441], [10.905, 4.723, 10.746], [7.085, 0.334, 7.22], [7.214, 6.55, 12.758], [6.669, 13.503, 10.703], [9.81, 12.354, 0.702], [9.409, 1.299, 13.4], [13.483, 4.767, 7.065], [4.793, 11.56, 2.499], [4.866, 3.336, 6.616], [7.28, 8.619, 1.454], [7.679, 3.151, 4.129], [6.102, 9.711, 9.147], [2.103, 12.941, 11.405], [13.733, 10.095, 12.237], [13.722, 10.513, 1.44], [3.542, 1.035, 11.977], [13.947, 13.516, 5.295], [0.082, 5.746, 12.098], [13.271, 8.297, 5.011], [13.329, 14.498, 14.11], [7.798, 5.833, 7.899], [2.011, 10.745, 14.626], [12.8, 6.392, 1.282], [10.868, 13.318, 7.672], [9.279, 0.159, 3.763], [2.064, 2.783, 13.978], [10.222, 2.597, 7.3], [5.372, 7.818, 4.628], [13.653, 8.158, 8.67], [4.835, 10.688, 13.318], [10.187, 9.625, 7.744], [1.266, 2.12, 4.87], [10.764, 8.806, 13.987], [13.004, 1.16, 10.446], [9.451, 4.967, 0.688], [1.732, 6.177, 6.236], [13.461, 14.11, 2.617], [1.893, 14.263, 1.61]]}}, "structure_relaxed_by_dft": {"cubic_cell_side_angstrom": 14.845, "positions_angstrom": {"Ge": [[4.054, 7.098, 6.924], [4.146, 2.225, 9.688], [9.042, 4.224, 12.21], [7.51, 9.002, 7.005], [12.345, 2.821, 5.853], [12.207, 8.233, 10.983], [14.064, 1.063, 6.216], [12.04, 6.165, 12.442], [4.466, 0.371, 1.743], [2.099, 11.655, 2.428], [4.377, 9.287, 0.695], [13.404, 13.202, 11.492], [4.098, 2.613, 0.803], [8.178, 8.71, 13.89], [8.2, 0.667, 9.61], [0.825, 6.459, 9.655], [6.845, 5.874, 0.613], [14.744, 0.826, 8.608], [6.448, 0.874, 12.615], [5.92, 12.697, 8.022], [2.562, 14.431, 4.802], [7.906, 1.702, 1.005], [0.718, 10.727, 10.607], [2.247, 5.673, 1.26], [14.175, 5.995, 3.689], [9.612, 0.303, 6.227], [3.768, 9.203, 8.173], [7.392, 5.709, 5.42], [2.257, 3.646, 6.79], [10.403, 7.771, 1.685], [11.765, 6.881, 6.966], [5.189, 5.349, 8.212], [10.64, 14.808, 9.751], [14.664, 8.287, 0.685], [1.055, 8.001, 13.239], [11.93, 9.379, 3.034], [9.724, 4.54, 3.192], [10.922, 14.035, 13.871], [1.308, 13.634, 8.915], [11.034, 13.21, 2.806], [5.007, 10.387, 4.813]], "Te": [[2.815, 10.711, 6.204], [6.429, 14.208, 0.333], [5.045, 0.514, 4.251], [7.236, 11.398, 5.635], [10.931, 11.306, 4.527], [3.412, 14.5, 7.688], [9.827, 9.165, 10.345], [9.644, 6.802, 4.592], [4.131, 4.992, 10.527], [0.339, 3.977, 0.91], [14.813, 11.451, 8.206], [3.965, 4.384, 2.707], [1.454, 7.678, 2.723], [1.408, 2.915, 9.274], [7.554, 10.897, 12.744], [11.963, 3.19, 3.275], [10.573, 12.798, 11.523], [3.339, 6.691, 13.988], [2.428, 8.671, 10.535], [6.215, 3.202, 14.214], [7.212, 2.92, 10.492], [10.779, 4.916, 10.355], [7.168, 0.394, 7.193], [7.158, 6.562, 12.777], [6.964, 13.443, 10.579], [9.859, 12.304, 0.677], [9.971, 1.599, 14.028], [13.612, 4.649, 7.086], [4.832, 11.515, 2.481], [4.843, 3.319, 6.593], [7.313, 8.611, 1.497], [7.492, 3.449, 3.978], [6.095, 9.768, 9.264], [1.882, 12.958, 11.415], [13.59, 10.229, 12.261], [13.744, 10.573, 1.52], [3.8, 0.877, 12.018], [13.98, 13.507, 5.227], [14.724, 5.658, 12.111], [13.327, 8.25, 5.052], [13.511, 14.139, 14.021], [7.75, 5.872, 8.037], [1.963, 10.756, 14.693], [12.813, 6.428, 1.313], [10.975, 13.378, 7.605], [9.242, 0.057, 3.672], [2.079, 2.626, 13.983], [10.155, 2.671, 7.187], [5.429, 7.614, 4.719], [13.611, 8.104, 8.771], [4.769, 10.965, 13.486], [10.12, 9.514, 7.613], [1.235, 2.141, 4.849], [10.746, 8.838, 14.05], [12.857, 1.287, 10.399], [9.482, 4.973, 0.636], [1.72, 6.17, 6.261], [13.51, 14.214, 2.594], [2.029, 14.29, 1.706]]}}, "run_times": ["melt and quench on a learned NEP in LAMMPS, and an anneal on PET-MAD-S 1.6, 6 runs (100 atoms): 1,029 to 1,489 s each on 4 vCPUs (AMD EPYC).", "r²SCAN+rVV10 relaxation in VASP, 5 runs (100 atoms): 427 to 947 s each on 16 vCPUs (AMD EPYC).", "r²SCAN response to a field in VASP, 2 runs (100 atoms): 2,420 to 4,039 s each on 16 vCPUs (AMD EPYC, Intel Xeon).", "r²SCAN+rVV10 force constants in VASP, 2 runs (100 atoms): 514 to 825 s each on 16 vCPUs (AMD EPYC).", "r²SCAN+rVV10 elastic constants in VASP, 5 runs (100 atoms): 837 to 1,385 s each on 16 vCPUs (AMD EPYC, Intel Xeon).", "HSE06 levels in VASP, 3 runs (100 atoms): 156 to 191 s each on 16 vCPUs (AMD EPYC, Intel Xeon).", "r²SCAN optical spectrum in VASP, 3 runs (100 atoms): 464 to 550 s each on 16 vCPUs (AMD EPYC, Intel Xeon).", "r²SCAN response to a field in VASP, with no result: 56 s on 16 vCPUs (Intel Xeon)."]}